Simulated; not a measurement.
{"formula": "Sr2Rh2Sn3", "space_group": "C2/m", "property": "plasma frequency and Fermi velocity", "method": {"name": "r²SCAN", "program": "The DFT code and BoltzTraP2 26.3.1", "known_error": "In our tests on 28 metals, its plasma frequencies missed the measured ones by 13% in the median and were mostly too high, most of all in the magnets Fe and FeSn, at 1.7 and 2.6 times the measured."}, "notes": ["BoltzTraP2 interpolated the bands from 845 irreducible k-points. The sums over the Fermi surface are at 300 K, without spin–orbit coupling. The plasma frequency is Drude's, unscreened. All electrons are taken to have one mean free path λ, which isn't calculated. Correlations that make electrons heavier are left out."], "values": {"plasma_frequency_eV": 3.48, "rms_fermi_velocity_1e5_m_per_s": 4.93, "resistivity_times_mean_free_path_1e-16_ohm_m2": 22.7, "lowest_plasma_frequency_eV": 3.1, "highest_plasma_frequency_eV": 4.03, "resistivity_times_mean_free_path_along_best_axis_1e-16_ohm_m2": 17.7, "resistivity_times_mean_free_path_along_worst_axis_1e-16_ohm_m2": 31.8}, "structure": {"cell": {"a": 11.43, "b": 4.342, "c": 7.865, "beta": 118.38}, "sites": [["Sr", "4i", 0.3575, 0, 0.2244], ["Rh", "4i", 0.3751, 0, 0.7884], ["Sn", "2a", 0, 0, 0], ["Sn", "4i", 0.1421, 0, 0.4471]], "relaxed_in": "r²SCAN", "starting_structure": "a calculated one from the Alexandria database"}, "ground_state": {"method": "r²SCAN", "program": "dft", "energy_above_hull_meV_per_atom": 69, "magnetic_order": "none"}, "notes_on_the_results": {"notes": ["The plasma frequency is 4.03 eV along b, 3.25 at 24° from the normal to the ab plane and 3.10 along [10−1], with a root mean square of 3.48. On their own k-mesh, these sums have 0.47 states per eV and atom at the Fermi level.", "The resistivity times λ is 17.7 × 10⁻¹⁶ Ω m² along b, 22.7 at 16° from [101] and 31.8 at 7° from [10−1], with a harmonic mean of 22.7."]}, "run_times": {"this_property": ["r²SCAN single point with band energies, 5 runs (7 atoms, 288 k-points): from 9 s (bands at 128 k-points) to 15 s (bands at 845 k-points) on 16 vCPUs (AMD EPYC), summing to 58 s.", "BoltzTraP2, band interpolation and Boltzmann transport, 3 runs (7 atoms, 4 bands): from 5 s (128 irreducible k-points) to 6 s (845 irreducible k-points) on 4 vCPUs (AMD EPYC), summing to 17 s.", "Together these used 17 vCPU-minutes."]}}